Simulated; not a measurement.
{"formula": "Tl3Bi2ScTe6", "space_group": "C2/m", "property": "spin–orbit splittings at the band edges", "method": {"name": "r²SCAN with spin–orbit coupling", "program": "dft", "known_error": "In our tests on 11 semiconductors with no atom heavier than tellurium, r²SCAN's split-off energies were typically 5% under the measured ones (in Carrier and Wei, arXiv:cond-mat/0403409), while its gaps are usually too narrow, and its spin splittings have had only one test against measurement (Sakano et al., arXiv:1205.3005)."}, "notes": ["The bands, and so the gap, were made self-consistent with spin–orbit coupling, with no atom moved.", "The crystal has an inversion, which with time reversal keeps every level twofold, so no band's spins are split.", "Coordinates of k are in the reciprocal axes of the conventional cell.", "The remaining notes are on the crystal's structure and ground state.", "The ground state's two gaps alone don't show whether spin–orbit coupling has inverted the bands.", "Without spin–orbit coupling, the gap in r²SCAN+rVV10 of a compound of Pb, Bi or Po can be far wider than the real one, as it is in PbTe and Bi₂Te₃.", "With spin–orbit coupling a gap in r²SCAN+rVV10 is usually too narrow, unless the bands are inverted, so it needn't be nearer the real one than the gap without."], "caution": "Some of these results are doubtful; see the notes after them.", "values": {"r²SCAN_gap_without_the_coupling_eV": 0.88, "r²SCAN_gap_with_the_coupling_eV": 0.14, "valence_top_at": "zone-boundary point k = (0, 0, 0.5)", "conduction_bottom_at": "zone-boundary point k = (0, 1, 0)", "valence_spin_splitting_meV": 0, "valence_spin_splitting_coefficient_α_eV_Å": 0, "conduction_spin_splitting_meV": 0, "conduction_spin_splitting_coefficient_α_eV_Å": 0}, "structure": {"cell": {"a": 7.68, "b": 13.301, "c": 8.305, "beta": 107.93}, "sites": [["Tl", "2a", 0, 0, 0], ["Tl", "4g", 0, 0.3283, 0], ["Bi", "4h", 0, 0.1656, 0.5], ["Sc", "2d", 0, 0.5, 0.5], ["Te", "4i", 0.2563, 0, 0.7178], ["Te", "8j", 0.2298, 0.3415, 0.7154]], "relaxed_in": "r²SCAN+rVV10", "starting_structure": "a calculated one from the Alexandria database"}, "ground_state": {"method": "r²SCAN+rVV10", "program": "dft", "energy_above_hull_meV_per_atom": 4, "magnetic_order": "none"}, "notes_on_the_results": {"notes": ["In so narrow a gap the coupling may have inverted the bands, which this calculation doesn't check.", "Without the coupling, neither edge is a threefold level that lies clear of the other bands, so no split-off energy is given."]}, "run_times": {"this_property": ["r²SCAN single point, 2 runs (12 atoms): 5 s (3×3×3 k-mesh) and 12 s (100 k-points) on 4 vCPUs (AMD EPYC).", "r²SCAN single point with band energies, 2 runs (12 atoms, 63 k-points): 17 s (bands at 118 k-points) and 17 s (bands at 44 k-points) on 16 vCPUs (Intel Xeon).", "r²SCAN single point with band energies (12 atoms, 63 k-points, bands at 10 k-points): 11 s on 4 vCPUs (AMD EPYC).", "r²SCAN+SOC single point with band energies (12 atoms, 36 k-points, with a search for the band edges over many further k-points): 24 s on 16 vCPUs (Intel Xeon).", "Together these used 17 vCPU-minutes."]}}